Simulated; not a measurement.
{"formula": "YAu4Sn2", "space_group": "R-3m", "property": "optical response and colour of a metal", "method": {"name": "r²SCAN", "program": "dft", "known_error": "In our tests on 21 metals, its reflectance near 633 nm missed the measured one by 4 percentage points in the median, but by 19 to 28 in copper, TiN and AuAl₂, and in an earlier test by 38 in VN."}, "notes": ["The spectrum is that of independent particles, without local fields or spin–orbit coupling. The free electrons' damping isn't calculated, but taken as 0.1 eV. The transitions between bands are smeared by 0.1 eV, and their lifetimes, which would smooth peaks and dips, are left out.", "A reflectance is a flat surface's at normal incidence, and the colour is that of its mirror reflection in daylight. They and ε are means over polarisations. The film is free-standing and has that mean ε, and the sunlight is AM1.5G. The sphere is far smaller than the wavelength, and a value for a range is a mean over photon energy.", "r²SCAN puts the filled d bands of Au too high, so any transitions from them begin too low, in a true metal by some tenths of an eV.", "The lowest plasmon is taken as the first energy at which ε₁ rises through zero with an ε₂ under 2, or under 5 if that zero is sharp. The strongest peak of energy loss can lie far higher. Over 8 eV ε₁ often grazes zero, so the plasmon can be many eV wide, and another zero could have counted. Its energy hasn't been tested against measurement."], "structure": {"cell": {"a": 4.616, "c": 25.097}, "sites": [["Y", "3a", 0, 0, 0], ["Au", "6c", 0, 0, 0.1346], ["Au", "6c", 0, 0, 0.3936], ["Sn", "6c", 0, 0, 0.2438]], "relaxed_in": "r²SCAN", "starting_structure": "a calculated one from the Alexandria database"}, "values": {"unscreened_plasma_energy_of_free_electrons_eV": 5.35, "least_unscreened_plasma_energy_over_polarisations_eV": 4.43, "polarisation_of_plasmon_and_onset": "across c", "lowest_plasmon_eV": 11.39, "interband_onset_eV": null, "reflectance_percent": {"450 nm": 47, "550 nm": 68, "633 nm": 76, "650 nm": 77}, "permittivity_at_633_nm": {"ε1": -14, "ε2": 11}, "interband_ε2": {"0.5 eV": 116, "0.75 eV": 81, "1 eV": 43, "1.25 eV": 29, "1.5 eV": 20, "2 eV": 10, "3 eV": 8.6, "5 eV": 6.6}, "plasmonic_quality_−ε1/ε2_at_633_nm": 1.2, "colour_CIELAB": {"L*": 86, "a*": 1, "b*": 18, "C*": 18}, "sunlight_absorbed_by_an_opaque_piece_percent": 29, "daylight_through_a_10_nm_film_percent": 39, "width_of_hyperbolic_range_eV": 0.0, "absorption_of_a_small_sphere_in_water_um2_per_um3": {"400 to 700 nm": 26, "700 to 1350 nm": 3.0}, "mean_interband_ε2_from_800_to_2500_nm": 53}, "ground_state": {"method": "r²SCAN", "program": "dft", "energy_above_hull_meV_per_atom": 91, "magnetic_order": "none"}, "notes_on_the_results": {"notes": ["The free electrons' plasma energy is 5.35 eV (5.8 across c and 4.4 along c). The plasmon is given for light polarised across c, where the crystal conducts best. That polarisation's ε₁ first rises through zero at 3.66 eV, but with an ε₂ of 8.6 that is too damped to count as a plasmon. The lowest zero that is sharp, or has little loss, is the plasmon at 11.39 eV.", "For light polarised across c, the ε₂ of the transitions between bands is already over 1 at 0.3 eV, the lowest energy that is looked at, so no onset is given. A clear window, in which it stays under 1 just above the plasmon, is looked for only where the plasmon lies under 5 eV.", "At 633 nm, by axis, ε is −16 + 7.7i across c and −10 + 19i along c. Depending on the polarisation, it reflects 81% across c and 65% along c, a contrast of 16 points.", "The absorption of a small sphere of it in water has no strong, clear peak between 0.5 and 5 eV, but rises to 79 μm² per μm³ by 5 eV. The sphere's plasmon needs ε₁ near −3.5 and a small ε₂.", "From 4.05 eV to 4.44 eV, ε₁ is negative for one polarisation and positive for another, and that is the widest of several such stretches. But to count as hyperbolic it has to be larger in size than ε₂ in both, and no such range is 0.05 eV wide. Within that stretch it comes nearest at 4.16 eV, where ε is −1.8 + 9.1i across c and 0.30 + 7.5i along c."]}, "run_times": {"this_property": ["r²SCAN single point with independent-particle optics (7 atoms, 400 k-points, 108 bands, k·p interpolation between the k-points): 55 s on 4 vCPUs (AMD EPYC)."]}}